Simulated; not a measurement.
{"formula": "K2NaLiSe2", "space_group": "Ibam", "property": "Bader charges", "method": {"name": "r²SCAN+rVV10, with Bader's analysis of the density", "program": "our DFT code", "known_error": "In our tests on over 100 crystals, our DFT code's and VASP's mean charges of an element differed by 0.01 e in the median, and by about 0.3 e at most, in perchlorates, where our DFT code's match a calculation with all the electrons."}, "notes": ["A Bader charge is not an oxidation state: in a salt it's usually smaller, and in an alloy it also counts how the atoms share the space.", "Our own script averages the atoms' charges, and gives any maximum of the density on a bond between two like atoms of a non-metal or metalloid to those atoms.", "The remaining notes are on the crystal's structure and ground state.", "The gap in r²SCAN+rVV10 is typically 20 to 30% too narrow, by our tests."], "structure": {"cell": {"a": 6.558, "b": 14.719, "c": 6.501}, "sites": [["K", "8j", 0.2491, 0.3274, 0], ["Na", "4a", 0, 0, 0.25], ["Li", "4b", 0.5, 0, 0.25], ["Se", "8j", 0.2296, 0.6032, 0]], "relaxed_in": "r²SCAN+rVV10", "starting_structure": "a calculated one from the Alexandria database"}, "values": {"mean_charges_e": {"K": 0.78, "Na": 0.81, "Li": 0.88, "Se": -1.62}, "mean_basin_volumes_Å3": {"K": 23.2, "Na": 9.5, "Li": 4.0, "Se": 48.5}}, "ground_state": {"method": "r²SCAN+rVV10", "program": "our DFT code", "energy_above_hull_meV_per_atom": 17, "magnetic_order": "none"}, "run_times": {"this_property": ["Our DFT code, r²SCAN+rVV10 single point with Bader charges (12 atoms, 128 k-points): 49 s on 4 vCPUs (Intel Xeon)."]}}